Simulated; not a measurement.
{"formula": "Na2LiCuO2", "space_group": "P4_2/mnm", "property": "refractive index and optical absorption", "method": {"name": "r²SCAN by independent particles, moved to HSE06's gap, without excitons, local fields, phonons or spin–orbit coupling", "program": "dft", "known_error": "In our tests on 54 crystals with direct gaps over 1.2 eV, it missed the refractive index measured below the gap by 3% on average, while Abbe numbers were about a quarter too high, and absorption near the edge was often only half the measured."}, "notes": ["The onsets share the error of HSE06's gap. In our tests on 80 compounds of Cu or Ag, HSE06 missed the measured gap by 0.35 eV on average, and was usually too narrow.", "The remaining notes are on the crystal's structure and ground state.", "r²SCAN binds monovalent Cu in oxides too weakly against divalent Cu and the metal, by about 0.1 eV for each Cu atom in our test against measurement. So it makes Cu₂O unstable against CuO and Cu, though the real one is stable.", "r²SCAN puts Cu's and Ag's filled d levels too high, so such a compound's gap is typically 0.8 to 1.5 eV too narrow, and can close."], "structure": {"cell": {"a": 5.071, "c": 6.311}, "sites": [["Na", "4d", 0, 0.5, 0.25], ["Li", "2a", 0, 0, 0], ["Cu", "2b", 0, 0, 0.5], ["O", "4f", 0.2499, 0.2499, 0]], "relaxed_in": "r²SCAN", "starting_structure": "a calculated one, made by putting other elements into a structure from the Materials Project or the Crystallography Open Database and relaxing it with the learned potential PET-OMat"}, "values": {"refractive_index_at_long_wavelengths": 1.78, "electronic_permittivity": 3.18, "refractive_index_at_589_nm": 1.84, "birefringence_at_long_wavelengths": 0.001, "birefringence_at_589_nm": 0.004, "abbe_number": 20, "onset_of_direct_absorption_at_1_per_μm_eV": 4.18, "onset_above_band_gap_eV": 0.47, "onset_of_direct_absorption_at_10_per_μm_eV": 4.93, "direct_absorption_at_589_nm_per_μm": 0, "efficiency_of_an_ideal_solar_cell_0.5_μm_thick_by_direct_absorption_percent": 0.0}, "ground_state": {"method": "r²SCAN", "program": "dft", "energy_above_hull_meV_per_atom": 34, "magnetic_order": "none"}, "notes_on_the_results": {"notes": ["Every transition is moved up by 1.37 eV, which makes the least direct gap 3.92 eV, as in HSE06. The band gap in HSE06 is 3.71 eV, and without phonons nothing is absorbed between the two.", "The transition across r²SCAN's least direct gap, at Γ, is forbidden or nearly so: its Kane energy 2|p|²/m is under 0.01 eV. The first transition at that point whose mean Kane energy is 1 eV or more lies 1.02 eV higher.", "Some polarisation reaches 1 per μm at 4.12 eV, and at 4.21 eV all of them do, a spread of 0.09 eV. By axis, it is first reached at 4.21 eV across c and 4.12 eV along c.", "Up to 11 eV, the mean ε₂, smoothed by 0.1 eV, has peaks of 4.0 at 5.4 eV, 6.2 at 6.4 eV and 4.2 at 7.4 eV."]}, "run_times": {"this_property": ["HSE06 single point with band energies (12 atoms, 64 k-points, bands at 1 k-point): 21 s on 16 vCPUs (Intel Xeon).", "r²SCAN single point with independent-particle optics (12 atoms, 96 k-points, 48-point k-mesh for the optics, 88 bands, k·p interpolation between the k-points): 58 s on 4 vCPUs (Intel Xeon).", "r²SCAN single point with independent-particle optics (12 atoms, 96 k-points, 1 k-point for the optics, 20 empty bands): 12 s on 4 vCPUs (Intel Xeon).", "Together these used 10 vCPU-minutes."]}}